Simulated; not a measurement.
{"formula": "NdSeF", "space_group": "P4/nmm", "property": "band gap", "method": {"name": "HSE06, without phonons or spin–orbit coupling", "program": "our DFT code", "known_error": "In our tests on six semiconductors with 4f electrons in the core, HSE06's gap was narrower than the measured one, mostly an edge of absorption, by 0.35 eV on average and by up to 0.6."}, "notes": ["Real 4f levels can lie within the gap, and absorb light below it.", "The remaining notes are on the crystal's structure and ground state.", "Nd is calculated as trivalent, with its 4f electrons held in the core, so their moment and levels are left out. Its PAW file is pslibrary's, regenerated with an added f projector that was set by agreement with VASP."], "caution": "The crystal's structure or ground state is in some doubt; see the notes after the results.", "values": {"band_gap_eV": 1.74, "gap_type": "direct", "valence_top_at": "Γ", "conduction_bottom_at": "Γ", "least_direct_gap_eV": 1.74}, "structure": {"origin_choice": 2, "cell": {"a": 4.042, "c": 7.156}, "sites": [["Nd", "2c", 0.25, 0.25, 0.2168], ["Se", "2c", 0.25, 0.25, 0.6474], ["F", "2a", 0.75, 0.25, 0]], "relaxed_in": "r²SCAN", "starting_structure": "a calculated one from the Materials Project"}, "ground_state": {"method": "r²SCAN", "program": "our DFT code", "energy_above_hull_meV_per_atom": 0, "band_gap_eV": 1.37, "magnetic_order_without_4f_moments": "none"}, "notes_on_the_results": {"notes": ["The remaining notes are on the crystal's structure and ground state.", "Only estimates put some other structures of this formula higher, so one may still be lower. They rest partly on a stored DFT result in VASP's r²SCAN+rVV10, shifted by a fit to the scale of our DFT code's r²SCAN, and partly on a structure that a learned potential relaxed, and DFT didn't."]}, "run_times": {"this_property": ["Our DFT code, HSE06 single point (6 atoms, 128 k-points): 22 s on 16 vCPUs (AMD EPYC)."]}}